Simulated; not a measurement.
{"formula": "Ba(VO)2(AsO4)2", "space_group": "Cc", "property": "effective masses", "method": {"name": "r²SCAN+U without spin–orbit coupling or phonons, as the bare bands' conductivity masses, averaged over each edge's carriers at 300 K", "program": "The DFT code and BoltzTraP2 26.3.1"}, "notes": ["A carrier's mass is the harmonic mean over directions.", "The distance to the next band is the least at one k-point, among the states within 0.1 eV of the edge.", "The moments are held in their order, which a real crystal may have lost at 300 K. Another order, even of nearly the same energy, can halve or double a heavy mass.", "Values are capped at 50 mₑ. A heavier mass is only rough, and the interpolation's noise can make it far too light.", "These masses can depend strongly on the U, and with the same U two codes differed by a quarter in one of our tests. Real carriers in such a crystal may hop as small polarons, which are left out.", "Coordinates of k are in the reciprocal axes of the conventional cell.", "The remaining notes are on the crystal's structure and ground state.", "r²SCAN+U can choose the wrong magnetic order, or give one to a crystal that really has none.", "A U can give moments to a compound with one d electron that really has none, as it does the metal SrVO₃, and VO₂, whose ions really pair."], "caution": "Some of these results are doubtful; see the notes after them.", "values": {"electron_mass_mₑ": 8.9, "electron_masses_by_direction_mₑ": {"along b": 5.2, "at 16° from a": 11, "at 16° from the normal to the ab plane": 18}, "electron_density_of_states_mass_mₑ": 6.3, "effective_density_of_conduction_states_at_300_K_per_cm3": 4e+20, "conduction_bottom_at": "near k = (0.82, 0.46, 0.02)", "distance_to_the_next_conduction_band_of_its_spin_eV": 0.0, "hole_mass_mₑ": "over 50", "hole_masses_by_direction_mₑ": {"along b": "over 50", "at 2° from c": "over 50", "at 2° from the normal to the bc plane": "over 50"}, "hole_density_of_states_mass_mₑ": 20, "effective_density_of_valence_states_at_300_K_per_cm3": 2.3e+21, "valence_top_at": "near k = (0.42, 0.2, −0.35)", "distance_to_the_next_valence_band_of_its_spin_eV": 0.05}, "structure": {"cell": {"a": 25.945, "b": 4.662, "c": 18.251, "beta": 134.56}, "sites": [["Ba", "4a", 0, 0.1335, 0], ["Ba", "4a", 0.2438, 0.3208, 0.4992], ["V", "4a", 0.0476, 0.4675, 0.3746], ["V", "4a", 0.1746, 0.2727, 0.725], ["V", "4a", 0.3253, 0.2184, 0.7733], ["V", "4a", 0.4473, 0.0202, 0.1205], ["As", "4a", 0.0768, 0.0104, 0.269], ["As", "4a", 0.1921, 0.2261, 0.1104], ["As", "4a", 0.3073, 0.2804, 0.3842], ["As", "4a", 0.4206, 0.4694, 0.2274], ["O", "4a", 0.0149, 0.1886, 0.1581], ["O", "4a", 0.0371, 0.3, 0.7583], ["O", "4a", 0.0423, 0.3297, 0.4492], ["O", "4a", 0.0978, 0.4279, 0.6455], ["O", "4a", 0.1056, 0.2013, 0.3715], ["O", "4a", 0.1415, 0.0454, 0.1206], ["O", "4a", 0.1472, 0.337, 0.9897], ["O", "4a", 0.1552, 0.0579, 0.803], ["O", "4a", 0.2238, 0.4722, 0.6853], ["O", "4a", 0.2376, 0.4763, 0.3488], ["O", "4a", 0.2602, 0.0214, 0.1437], ["O", "4a", 0.2755, 0.023, 0.8107], ["O", "4a", 0.3457, 0.4458, 0.7015], ["O", "4a", 0.352, 0.1868, 0.5059], ["O", "4a", 0.3581, 0.4639, 0.3752], ["O", "4a", 0.3867, 0.2806, 0.1224], ["O", "4a", 0.4005, 0.0526, 0.8518], ["O", "4a", 0.4541, 0.1629, 0.048], ["O", "4a", 0.4587, 0.215, 0.7369], ["O", "4a", 0.484, 0.3018, 0.3401]], "relaxed_in": "r²SCAN+U (U = 1 eV on V)", "starting_structure": "a calculated one from the Materials Project"}, "ground_state": {"method": "r²SCAN+U", "program": "dft", "energy_above_hull_meV_per_atom": 6, "magnetic_order": "antiferromagnetic", "kind_of_order_is_decided_in_this_method": false}, "notes_on_the_results": {"notes": ["The valence band comes within 0.02 eV of its top at a point near k = (0.56, 0.19, −0.37) too.", "Holes, whose edge lies at a point near k = (0.42, 0.2, −0.35): 97 mₑ along b, 3100 at 2° from c and 3500 at 2° from the normal to the bc plane, with a harmonic mean of 270. Their band comes within 0.02 eV of that edge at a point near k = (0.56, 0.19, −0.37). Their density-of-states mass, with all bands and valleys, is 20.3 mₑ. At the edge's own wavevector, the next band of its spin lies 0.05 eV lower. Among the states within 0.1 eV of the edge, that vertical distance is no smaller.", "The gap of these bands, 2.21 eV, is well under HSE06's, 3.83, but HSE06 can overstate the gaps of such compounds, so either may be the nearer.", "The remaining notes are on the crystal's structure and ground state.", "The magnetic order is undecided, since the lowest states are too close to rank with confidence.", "The gap depends on the order: in r²SCAN+U and on the same k-points, another state, with a net moment of 0.5 μB per formula unit, has a gap that is 0.14 eV narrower."], "on_the_method": {"known_error": "We have no test on magnets or on bands as narrow as its electrons' and holes', whose masses depend strongly on the functional and the U, and whose real carriers often hop as small polarons."}}, "run_times": {"this_property": ["r²SCAN+U single point with band energies, 8 runs (60 atoms, 81 k-points, spin-polarised): from 2.2 min (bands at 2 k-points) to 27 min (bands at 160 k-points) on 16 vCPUs, summing to 1.7 h.", "BoltzTraP2, band interpolation and Boltzmann transport (60 atoms, 18 bands, 236 irreducible k-points): 6 s on 4 vCPUs (AMD EPYC).", "Together these used 27 vCPU-hours."]}}